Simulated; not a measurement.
{"formula": "BaRu2Ga9", "space_group": "P6/mmm", "property": "plasma frequency and Fermi velocity", "method": {"name": "r²SCAN", "program": "The DFT code and BoltzTraP2 26.3.1", "known_error": "In our tests on 28 metals, its plasma frequencies missed the measured ones by 13% in the median and were mostly too high, most of all in the magnets Fe and FeSn, at 1.7 and 2.6 times the measured."}, "notes": ["BoltzTraP2 interpolated the bands from 90 irreducible k-points. The sums over the Fermi surface are at 300 K, without spin–orbit coupling. The plasma frequency is Drude's, unscreened. All electrons are taken to have one mean free path λ, which isn't calculated. Correlations that make electrons heavier are left out."], "structure": {"cell": {"a": 8.189, "c": 3.917}, "sites": [["Ba", "1a", 0, 0, 0], ["Ru", "2c", "1/3", "2/3", 0], ["Ga", "3f", 0.5, 0, 0], ["Ga", "6m", 0.2074, 0.4148, 0.5]], "relaxed_in": "r²SCAN", "starting_structure": "a calculated one from the Alexandria database"}, "values": {"plasma_frequency_eV": 3.68, "rms_fermi_velocity_1e5_m_per_s": 5.39, "resistivity_times_mean_free_path_1e-16_ohm_m2": 21.9, "lowest_plasma_frequency_eV": 3.38, "highest_plasma_frequency_eV": 4.21, "resistivity_times_mean_free_path_along_best_axis_1e-16_ohm_m2": 15.9, "resistivity_times_mean_free_path_along_worst_axis_1e-16_ohm_m2": 26.9}, "ground_state": {"method": "r²SCAN", "program": "dft", "energy_above_hull_meV_per_atom": 65, "magnetic_order": "none"}, "notes_on_the_results": {"notes": ["The plasma frequency is 3.38 eV in the ab plane and 4.21 along c, with a root mean square of 3.68. On their own k-mesh, these sums have 0.34 states per eV and atom at the Fermi level.", "The resistivity times λ is 26.9 × 10⁻¹⁶ Ω m² in the ab plane and 15.9 along c, with a harmonic mean of 21.9."]}, "run_times": {"this_property": ["r²SCAN single point with band energies (12 atoms, 250 k-points, bands at 49 k-points): 17 s on 4 vCPUs (AMD EPYC).", "r²SCAN single point with band energies, 2 runs (12 atoms, 250 k-points): 7 s (bands at 90 k-points) and 19 s (bands at 320 k-points) on 16 vCPUs (AMD EPYC).", "BoltzTraP2, band interpolation and Boltzmann transport, 2 runs (12 atoms, 5 bands): 6 s (49 irreducible k-points) and 8 s (90 irreducible k-points) on 4 vCPUs (AMD EPYC).", "Together these used 9.0 vCPU-minutes."]}}